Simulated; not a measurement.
{"formula": "Ca2Fe2O5", "space_group": "Pnma", "property": "magnetic ordering temperature, exchange couplings and magnons", "method": {"name": "r²SCAN linear response, with a classical Monte Carlo", "program": "The DFT code and UppASD 6.0.2", "known_error": "On insulators it came within a fifth of the measured ordering temperature for 10 of 16 in our first test, but within a quarter for only 3 of 11 in a second, where it gave 0.5 to 5 times the measured one."}, "notes": ["The spins are turned slightly, with all the electrons free to relax, and the energy is mapped on E = −Σ J e·e over pairs of unit vectors, so a positive J favours parallel spins.", "The magnons are from linear spin-wave theory without anisotropy.", "The response is on a k-mesh of 50 points, with 372 empty bands and a smearing of 0.05 eV.", "The response leaves out the U with which the crystal was relaxed.", "The Curie–Weiss temperature is much rougher than an ordering temperature, and can have the wrong sign where couplings compete.", "A coupling's neighbours are the number of such pairs that an atom of its first site has, on average.", "With the same couplings, quantum spins S would have mean-field and Curie–Weiss temperatures (S + 1)/S times as large as these classical ones.", "For Cr, Mn, Fe and Ni, r²SCAN's couplings are about 1.1 to 1.7 times too strong (judging by Alaei et al., arXiv:2504.15764). Classical spins order too low, which partly hides that in the temperature.", "An element's sites are numbered as they come in the structure.", "The remaining notes are on the crystal's structure and ground state.", "In our tests on oxides, the gap in r²SCAN with a U missed measured ones by 0.5 eV on average, and was about as often too wide as too narrow.", "r²SCAN+U can choose the wrong magnetic order, or give one to a crystal that really has none."], "values": {"neel_temperature_K": 699, "mean_field_temperature_K": 1030, "curie_weiss_temperature_K": -1000, "model_keeps_the_order": true, "magnon_bandwidth_meV": 122, "fastest_magnon_speed_km_per_s": 40, "slowest_magnon_speed_km_per_s": 32, "mean_spins_with_what_they_induce_μB": {"Fe1": 4.65, "Fe2": 4.71}, "chief_couplings": [{"pair": "Fe2–Fe2", "distance_Å": 3.43, "neighbours": 2, "spins": "opposed", "J_meV": -75.2}, {"pair": "Fe1–Fe2", "distance_Å": 3.7, "neighbours": 2, "spins": "opposed", "J_meV": -50.1}, {"pair": "Fe1–Fe2", "distance_Å": 5.34, "neighbours": 2, "spins": "parallel", "J_meV": -1.1}, {"pair": "Fe1–Fe1", "distance_Å": 3.9, "neighbours": 4, "spins": "opposed", "J_meV": -42.8}]}, "measured": ["The measured magnetic order is antiferromagnetic, in a G-type pattern (quoted by Hung et al., Scientific Reports, 2020).", "A real order can be non-collinear, or repeat over a longer distance than any of the few arrangements that are calculated.", "Measured: Curie-Weiss temperature -615 K.", "Measured: Néel temperature 720 K (orthorhombic).", "Measured: Néel temperature 720 K (brownmillerite, approximate)."], "structure": {"cell": {"a": 5.449, "b": 14.69, "c": 5.594}, "sites": [["Ca", "8d", 0.0282, 0.1083, 0.4785], ["Fe", "4a", 0, 0, 0], ["Fe", "4c", 0.054, 0.25, 0.9361], ["O", "4c", 0.4002, 0.25, 0.8723], ["O", "8d", 0.0299, 0.6406, 0.9229], ["O", "8d", 0.2285, 0.5179, 0.2714]], "relaxed_in": "r²SCAN+U (U = 2.5 eV on Fe)", "starting_structure": "a measured one from the Crystallography Open Database"}, "ground_state": {"method": "r²SCAN+U", "program": "dft", "energy_above_hull_meV_per_atom": 0, "magnetic_order": "antiferromagnetic"}, "notes_on_the_results": {"notes": ["In this calculation it is an insulator. The moment on O2 (0.13 μB) counts as induced, and not as a spin.", "All of one atom's couplings add up to: Fe1 +277, Fe2 +255 meV. In such a sum each counts as positive where it favours this order. The model fades them out between 7 and 14 Å, and each sum is of the faded ones, though the chief couplings are given whole. In the model, parallel spins lie 263 meV per spin above this order, with the structure held.", "In the model this order is stable against every small turn, so no spiral, canting or other order lies lower."]}, "run_times": {"this_property": ["r²SCAN single point (36 atoms, 32 k-points, spin-polarised, light settings): 14 s on 16 vCPUs (AMD EPYC).", "r²SCAN single point with exchange couplings (36 atoms, 50 k-points, spin-polarised): 20 min on 16 vCPUs (AMD EPYC).", "UppASD, classical Heisenberg Monte Carlo temperature scan with the model's ground state and spin waves (8 spins and 824 couplings per cell, supercells of some thousands of spins): 29 s on 16 vCPUs (AMD EPYC).", "Together these used 5.4 vCPU-hours."]}}